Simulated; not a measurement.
{"formula": "Ba2GaSe4", "space_group": "P2_1/c", "property": "a calculation that gave no result", "of": "relaxed structure and ground state", "method": {"name": "r²SCAN", "program": "ABINIT 10.8.3", "in_general": "The crystal is relaxed with density functional theory in ABINIT, a plane-wave PAW code, using r²SCAN, a meta-GGA functional, with spin. DFT starts from a learned potential's guess (PET-MAD or PET-OMat) where that lies near the starting structure, and from the starting structure too where the guess goes far. A few collinear magnetic orders are tried wherever a moment survives, and the relaxation keeps the starting symmetry unless such an order lowers it. All this is at 0 K, for perfectly ordered crystals, without zero-point energy, spin–orbit coupling, a Hubbard U or long-range dispersion forces. ABINIT's PAW files are the JTH set, which was made with PBE."}, "notes": ["Its times may leave out other runs that it had begun."], "structure": {"relaxed_in": null, "starting_structure": "a calculated one from the Materials Project", "before_relaxation": {"space_group": "P2_1/c", "cell": {"a": 13.436, "b": 6.541, "c": 21.035, "beta": 104.29}, "sites": [["Ba", "4e", 0.0275, 0.2315, 0.1876], ["Ba", "4e", 0.1184, 0.2372, 0.462], ["Ba", "4e", 0.3542, 0.7432, 0.4515], ["Ba", "4e", 0.3932, 0.235, 0.2838], ["Ga", "4e", 0.1965, 0.6831, 0.5998], ["Ga", "4e", 0.3849, 0.1769, 0.5982], ["Se", "4e", 0.0793, 0.7272, 0.1644], ["Se", "4e", 0.1108, 0.735, 0.4827], ["Se", "4e", 0.1867, 0.0503, 0.3258], ["Se", "4e", 0.1879, 0.0802, 0.8251], ["Se", "4e", 0.2286, 0.1868, 0.1258], ["Se", "4e", 0.3726, 0.693, 0.1157], ["Se", "4e", 0.3837, 0.2453, 0.4857], ["Se", "4e", 0.4579, 0.7362, 0.3218]]}}, "notes_on_the_results": {"notes": ["Our own script stopped ABINIT's run of band energies, because its log had been silent for 30 minutes. But ABINIT logs only the first k-point of such a run, so it was probably still working. That is listed as an error, though the stop was ours."]}, "run_times": {"this_calculation": ["The learned potential PET-MAD, first guess at the structure, which DFT may not use (56 atoms): 14 s on 4 vCPUs (AMD EPYC).", "ABINIT, r²SCAN single point, 2 runs (56 atoms): 33 min (4 k-points, spin-polarised, light settings) and 36 min (18 k-points) on 16 vCPUs (AMD EPYC).", "The learned potential PET-OMat, finite-difference Hessian to precondition DFT's relaxation (56 atoms): 16 s on 4 vCPUs (Intel Xeon).", "ABINIT, r²SCAN relaxation (56 atoms, 4 k-points, 3 steps): 60 min on 16 vCPUs (AMD EPYC).", "ABINIT, r²SCAN single point with band energies, unfinished, 2 runs (56 atoms): 55 min (8 k-points) and 64 min (18 k-points) on 16 vCPUs (AMD EPYC).", "Together these used 66 vCPU-hours."]}}